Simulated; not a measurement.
{"formula": "Pd2HfAl", "space_group": "Fm-3m", "property": "sound speeds, the Debye temperature, and rough estimates of the thermal conductivity", "method": {"name": "Christoffel's equation for sound, starting from the crystal as relaxed in AM05", "program": "VASP 6.6.1", "run_in": "AM05", "by_quantity": ["Debye temperature, longitudinal speed of sound, transverse speed of sound: AM05, from the elastic constants"], "in_general": "The elastic constants, from strained cells in the ground state's own method, give the speeds and the Debye temperature. Cahill's model gives the conductivity of a glass, and Slack's formula a rough one for the crystal, with no scattering calculated and the anharmonicity guessed from Poisson's ratio. In our test on 51 measured crystals, with r²SCAN's elastic constants, Slack's was typically off by a factor of 2.6, either way. The ground state's own program gives the stresses. Our own scripts fit the elastic constants to them, and apply the published formulas."}, "caution": "Some of these results are doubtful; see the notes after them.", "structure": {"cell": {"a": 6.346}, "sites": [["Pd", "8c", 0.25, 0.25, 0.25], ["Hf", "4a", 0, 0, 0], ["Al", "4b", 0.5, 0.5, 0.5]], "relaxed_in": "AM05", "starting_structure": "a calculated one from the Materials Project"}, "values": {"longitudinal_sound_speed_of_a_polycrystal_in_km/s": 4.36, "shear_sound_speed_of_a_polycrystal_in_km/s": 1.52, "Debye_mean_of_the_sound_speeds_in_km/s": 1.73, "highest_sound_speed_in_any_direction_in_km/s": 4.44, "lowest_sound_speed_in_any_direction_in_km/s": 1.3, "acoustic_impedance_of_a_polycrystal_in_MRayl": 47.4, "Debye_temperature_from_the_elastic_constants_in_K": 204, "least_lattice_thermal_conductivity_at_300_K_by_Cahill's_model_in_W/(m_K)": 0.6, "lattice_thermal_conductivity_at_300_K_by_Slack's_formula_in_W/(m_K)": null}, "notes_on_the_results": {"notes": ["Sound, from the elastic constants by VASP's AM05: in a polycrystal 4.36 km/s lengthwise and 1.52 in shear, from a bulk modulus of 173 GPa, a shear modulus of 25.2 GPa and a density of 10.87 g/cm³. Its acoustic impedance is 47.4 MRayl.", "The three waves' speeds in km/s are 4.26, 1.69 and 1.69 along a. Over all directions they range from 1.30 to 4.44.", "Debye temperature: 204 K, from a mean speed of 1.73 km/s, which is over the single crystal's directions and weights the slowest waves most.", "Cahill's model gives 0.60 W/(m K) at 300 K for the conductivity that its lattice would have as a glass, which is roughly the least that it could have.", "In AM05 it is a metal, whose electrons carry and scatter heat, so Slack's estimate is left out.", "A strain moves atoms by up to 0.07 Å, so a constant may depend on the strain's size."]}, "run_times": {"this_calculation": ["The learned potential PET-OMat, finite-difference Hessian to precondition DFT's relaxation, 3 runs (4 atoms): 1 to 8 s each on 4 vCPUs (Intel Xeon), summing to 16 s.", "VASP, AM05 relaxation in a fixed cell for the elastic constants, 3 runs (4 atoms, 17×17×17 k-mesh): from 47 s (1 step) to 12 min (2 steps) on 16 vCPUs (AMD EPYC), summing to 22 min.", "VASP, AM05 single point for the elastic constants (4 atoms, 17×17×17 k-mesh): 73 s on 16 vCPUs (AMD EPYC).", "Together these used 6.3 vCPU-hours."]}}